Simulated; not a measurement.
{"material": "amorphous Ti₀.₈Er₀.₂O₁.₆₃N₀.₁₈ on monolayer MoS₂", "family": "amorphous insulators on monolayer channels", "design": {"channel": "MoS2", "host": "Ti", "guest": "Er", "share": 0.2, "nitrogen": 0.1}, "what": "one cell of amorphous Ti₀.₈Er₀.₂O₁.₆₃N₀.₁₈", "formula": "Er7Ti30N7O60", "method": "Quenched from the melt with the learned potential PET-MAD, which also gave the vibrations, and relaxed with its cell in r²SCAN (our DFT code). The gap with vibrations is from one snapshot, so its difference from the gap at rest is noisy. A gap is at Γ. It passes over one filled level for every 20 anions, and up to as many empty ones that are spread over fewer than ten atoms. The number of empty levels that are passed over is 0 in r²SCAN, 0 in HSE06, and in dielectric-dependent PBE0 0 at rest and 1 in the snapshot. So those four gaps may not all end on the same level. With no empty level passed over in each, and the same filled ones, the gaps would be 2.73, 3.73, 4.18 and 3.71 eV. Our DFT code is version 0.2.0, and VASP is version 6.6.1, in our patched build r10. PET-MAD gives forces in two ways, as the gradient of its energy and by a quicker direct prediction, which needn't agree with it. This cell was quenched with the gradient, and the glasses in the method's own check against measurements with the direct forces. The optical permittivity is from r²SCAN in VASP.", "check_against_measurements": {"summary": "This method failed its check, against 20 barriers for holes by photoemission on MoS₂ and WS₂ of one or more layers. A change of insulator was 1.31 eV off (root mean square), where 0.5 was allowed and predicting no change gives 1.28. The values were 1.0 eV off, and the worst, one each of TiO₂ and ZnO, 2.5 eV. Three changes of channel on silica were 0.95 eV off, against 0.57. Six conduction edges by internal photoemission were from 0.4 eV too low to 1.4 eV too high. These figures are from before hydrogen was tethered to the anions in the melt. The channel's gap, which the barrier for electrons subtracts, is unchecked, as are the density, the permittivity and the bonds.", "properties": {}}, "known_limit": "Where our DFT code holds a lanthanide's 4f shell in the core, it uses pslibrary's PAW files with an added f projector. That projector was set by agreement with VASP, so a repeat in VASP isn't wholly independent.", "caveats": ["The learned potential treated Er as Y. DFT has Er with its 4f shell in the core, so the edges leave out any 4f levels.", "By our own rule, a cell is partly crystallised if its cations' strongest Bragg peak is over half a perfect crystal's. Glassy ones have 0.15 to 0.4 of it, and some lie between.", "The hybrid's gaps of these glasses can miss those of real films by about 2 eV either way. Silica's is 9.9 eV against a measured 8.9 (Afanas'ev and Stesmans, 2000)."], "quench_ps": 14.7, "partly_crystallised": false, "density_g_cm3": 4.349, "optical_permittivity_zz": 4.676, "gap_ev": {"r2scan": 2.726, "hse06": 3.728, "dielectric_dependent_pbe0": 4.18, "dielectric_dependent_pbe0_with_vibrations": null}, "cations": {"Er": {"anions_around": 6.429, "median_bond_angstrom": 2.27}, "Ti": {"anions_around": 5.033, "median_bond_angstrom": 1.903}}, "largest_force_left_ev_angstrom": 0.046, "structure_from_learned_potential": {"lattice_angstrom": [[11.274, 0.0, 0.0], [0.0, 11.274, 0.0], [0.0, 0.0, 11.274]], "sites_fractional": [["O", 0.8106, 0.1644, 0.0957], ["O", 0.0695, 0.4992, 0.3634], ["O", 0.2718, 0.6066, 0.2825], ["O", 0.219, 0.665, 0.5241], ["O", 0.0354, 0.269, 0.0098], ["O", 0.2885, 0.361, 0.4052], ["Ti", 0.3408, 0.1093, 0.9003], ["Ti", 0.4959, 0.2347, 0.6862], ["Ti", 0.7903, 0.7251, 0.1847], ["O", 0.4883, 0.824, 0.8822], ["Ti", 0.7328, 0.5235, 0.9426], ["O", 0.9684, 0.4975, 0.1206], ["N", 0.3894, 0.0182, 0.7659], ["Ti", 0.3511, 0.0516, 0.6081], ["Ti", 0.2285, 0.9834, 0.1884], ["O", 0.6557, 0.5371, 0.7724], ["Ti", 0.9355, 0.1456, 0.9968], ["O", 0.5828, 0.9272, 0.4406], ["O", 0.3646, 0.5151, 0.7481], ["O", 0.097, 0.2174, 0.4139], ["Ti", 0.0784, 0.4252, 0.0247], ["Ti", 0.8841, 0.9479, 0.5652], ["Ti", 0.3566, 0.6228, 0.6254], ["O", 0.6338, 0.1795, 0.7638], ["O", 0.8242, 0.3643, 0.2748], ["N", 0.4974, 0.1231, 0.56], ["Ti", 0.3535, 0.7565, 0.2633], ["O", 0.8536, 0.5511, 0.6335], ["O", 0.4824, 0.7493, 0.351], ["N", 0.158, 0.4499, 0.8666], ["Er", 0.6355, 0.7374, 0.4908], ["O", 0.8512, 0.6232, 0.3011], ["O", 0.6363, 0.2431, 0.3833], ["O", 0.9168, 0.808, 0.1355], ["Ti", 0.0037, 0.0966, 0.3461], ["O", 0.1807, 0.1084, 0.8434], ["Er", 0.5167, 0.4042, 0.4236], ["N", 0.4922, 0.7265, 0.6636], ["O", 0.8437, 0.1793, 0.8658], ["Er", 0.9931, 0.4283, 0.7195], ["O", 0.9813, 0.992, 0.9723], ["O", 0.5045, 0.0952, 0.9916], ["O", 0.9909, 0.9586, 0.4345], ["Ti", 0.93, 0.4914, 0.272], ["Ti", 0.3192, 0.416, 0.8639], ["Ti", 0.191, 0.2889, 0.5384], ["Er", 0.1573, 0.8543, 0.508], ["O", 0.7683, 0.6081, 0.0736], ["O", 0.0279, 0.7507, 0.8929], ["O", 0.6436, 0.812, 0.1184], ["Ti", 0.0883, 0.1007, 0.7129], ["O", 0.2999, 0.068, 0.0544], ["Ti", 0.2775, 0.5483, 0.1174], ["Ti", 0.7443, 0.23, 0.2538], ["O", 0.9288, 0.0564, 0.6981], ["N", 0.098, 0.0789, 0.2144], ["O", 0.065, 0.6093, 0.7231], ["O", 0.5596, 0.3597, 0.6186], ["O", 0.8478, 0.1254, 0.3217], ["O", 0.0703, 0.2512, 0.6652], ["O", 0.0115, 0.8552, 0.6367], ["O", 0.3903, 0.4653, 0.0069], ["Ti", 0.4633, 0.118, 0.1527], ["Er", 0.9028, 0.7216, 0.725], ["O", 0.3951, 0.2721, 0.1484], ["O", 0.1762, 0.0473, 0.5874], ["O", 0.2399, 0.8635, 0.3201], ["Ti", 0.3918, 0.8434, 0.7437], ["O", 0.3401, 0.8894, 0.5817], ["Er", 0.6682, 0.1998, 0.9604], ["Ti", 0.0278, 0.8494, 0.0262], ["O", 0.5771, 0.6373, 0.9621], ["O", 0.8724, 0.4827, 0.8785], ["O", 0.1554, 0.4391, 0.5726], ["O", 0.8123, 0.3241, 0.6521], ["O", 0.3423, 0.0879, 0.2704], ["O", 0.733, 0.7591, 0.8145], ["Ti", 0.5944, 0.6942, 0.8066], ["O", 0.7148, 0.7985, 0.3186], ["N", 0.7563, 0.0736, 0.5597], ["Ti", 0.6225, 0.0857, 0.4579], ["O", 0.4359, 0.8856, 0.1698], ["Ti", 0.2131, 0.5243, 0.4272], ["O", 0.1736, 0.8616, 0.087], ["O", 0.5228, 0.4674, 0.2358], ["O", 0.3924, 0.263, 0.8446], ["O", 0.6522, 0.5343, 0.4994], ["O", 0.792, 0.8177, 0.5784], ["Ti", 0.1504, 0.6441, 0.8493], ["Ti", 0.7897, 0.1681, 0.6938], ["Ti", 0.7168, 0.4685, 0.6336], ["Ti", 0.512, 0.3856, 0.1078], ["O", 0.6408, 0.3939, 0.9853], ["Er", 0.2243, 0.2501, 0.2493], ["O", 0.3948, 0.6809, 0.1124], ["O", 0.3977, 0.5381, 0.502], ["O", 0.1701, 0.6136, 0.0209], ["O", 0.269, 0.7388, 0.7726], ["O", 0.6036, 0.2433, 0.1461], ["Ti", 0.51, 0.7697, 0.0382], ["O", 0.3173, 0.2324, 0.6244], ["Ti", 0.5798, 0.8872, 0.2726], ["N", 0.1933, 0.4097, 0.1384], ["O", 0.5929, 0.0489, 0.2528]]}, "structure_after_r2scan": {"lattice_angstrom": [[10.635, 0.012, 0.068], [0.012, 11.782, -0.197], [0.068, -0.197, 11.171]], "sites_fractional": [["O", 0.8313, 0.1791, 0.0922], ["O", 0.0473, 0.5078, 0.3709], ["O", 0.269, 0.6121, 0.2959], ["O", 0.2068, 0.6666, 0.5284], ["O", 0.0703, 0.2525, 0.0808], ["O", 0.2781, 0.3541, 0.3979], ["Ti", 0.3408, 0.1181, 0.9004], ["Ti", 0.5096, 0.2404, 0.6964], ["Ti", 0.7915, 0.7235, 0.1769], ["O", 0.4828, 0.8256, 0.8805], ["Ti", 0.7183, 0.5239, 0.9381], ["O", 0.9485, 0.4813, 0.1305], ["N", 0.3768, 0.023, 0.7686], ["Ti", 0.3543, 0.054, 0.608], ["Ti", 0.2462, 0.973, 0.1943], ["O", 0.6428, 0.5385, 0.7675], ["Ti", 0.971, 0.1484, 0.9959], ["O", 0.5834, 0.9682, 0.408], ["O", 0.3175, 0.5514, 0.7773], ["O", 0.0854, 0.2081, 0.4047], ["Ti", 0.0784, 0.4073, 0.0457], ["Ti", 0.8851, 0.9392, 0.5763], ["Ti", 0.3439, 0.6265, 0.6339], ["O", 0.6642, 0.2002, 0.7627], ["O", 0.8229, 0.3517, 0.2929], ["N", 0.5113, 0.1264, 0.5766], ["Ti", 0.3652, 0.751, 0.2775], ["O", 0.8544, 0.5588, 0.6271], ["O", 0.5022, 0.7456, 0.3617], ["N", 0.146, 0.3955, 0.8813], ["Er", 0.6777, 0.7055, 0.4514], ["O", 0.8074, 0.6188, 0.3092], ["O", 0.619, 0.2352, 0.3761], ["O", 0.938, 0.7862, 0.1379], ["Ti", 0.9952, 0.0794, 0.3511], ["O", 0.1584, 0.1304, 0.8699], ["Er", 0.5007, 0.3951, 0.4271], ["N", 0.4883, 0.7228, 0.6582], ["O", 0.8882, 0.2061, 0.8673], ["Er", 0.9919, 0.4245, 0.7263], ["O", 0.9702, 0.9948, 0.9877], ["O", 0.5144, 0.1227, 0.9646], ["O", 0.9906, 0.9488, 0.4394], ["Ti", 0.9037, 0.4893, 0.2824], ["Ti", 0.3101, 0.4163, 0.8648], ["Ti", 0.179, 0.2895, 0.5242], ["Er", 0.1646, 0.8561, 0.5115], ["O", 0.7598, 0.6058, 0.0718], ["O", 0.0339, 0.7693, 0.8893], ["O", 0.6531, 0.8086, 0.1036], ["Ti", 0.0914, 0.1094, 0.7198], ["O", 0.317, 0.0516, 0.0471], ["Ti", 0.2776, 0.5521, 0.1251], ["Ti", 0.7454, 0.2225, 0.2474], ["O", 0.9383, 0.0411, 0.7175], ["N", 0.0978, 0.0519, 0.2211], ["O", 0.0666, 0.5974, 0.7515], ["O", 0.5524, 0.3625, 0.6194], ["O", 0.8279, 0.109, 0.322], ["O", 0.0352, 0.2409, 0.6569], ["O", 0.0132, 0.845, 0.6373], ["O", 0.3871, 0.4668, 0.0094], ["Ti", 0.4686, 0.1234, 0.1309], ["Er", 0.9082, 0.7173, 0.7213], ["O", 0.3777, 0.2659, 0.1186], ["O", 0.1711, 0.0351, 0.5929], ["O", 0.2455, 0.8626, 0.3255], ["Ti", 0.3956, 0.8505, 0.7342], ["O", 0.3584, 0.8998, 0.5721], ["Er", 0.6918, 0.2179, 0.9569], ["Ti", 0.0338, 0.8594, 0.029], ["O", 0.5635, 0.6402, 0.9546], ["O", 0.8629, 0.4779, 0.8752], ["O", 0.1395, 0.4335, 0.5742], ["O", 0.8165, 0.3387, 0.6445], ["O", 0.3506, 0.096, 0.2601], ["O", 0.7387, 0.7526, 0.817], ["Ti", 0.5908, 0.6933, 0.8003], ["O", 0.7348, 0.8209, 0.3081], ["N", 0.7852, 0.085, 0.5638], ["Ti", 0.6406, 0.1026, 0.4651], ["O", 0.4363, 0.8772, 0.1774], ["Ti", 0.2038, 0.5275, 0.4323], ["O", 0.1922, 0.8607, 0.0763], ["O", 0.4968, 0.4555, 0.2422], ["O", 0.3919, 0.2719, 0.8323], ["O", 0.6482, 0.5195, 0.4873], ["O", 0.7836, 0.8155, 0.5757], ["Ti", 0.1618, 0.6638, 0.8565], ["Ti", 0.8292, 0.1847, 0.689], ["Ti", 0.7154, 0.4701, 0.6272], ["Ti", 0.4991, 0.3799, 0.1067], ["O", 0.6343, 0.3946, 0.983], ["Er", 0.2087, 0.2419, 0.2341], ["O", 0.4012, 0.6775, 0.1247], ["O", 0.3786, 0.5234, 0.5166], ["O", 0.1716, 0.602, 0.01], ["O", 0.257, 0.765, 0.7537], ["O", 0.6048, 0.2498, 0.1419], ["Ti", 0.5049, 0.7712, 0.0358], ["O", 0.2977, 0.2219, 0.6126], ["Ti", 0.5961, 0.9073, 0.2561], ["N", 0.1948, 0.4239, 0.1628], ["O", 0.612, 0.0434, 0.186]]}, "notes_on_the_results": {"why_null": "Values of dielectric_dependent_pbe0_with_vibrations that aren't known to be sound are left out."}, "run_times": ["r²SCAN and HSE06 on the channel in our DFT code, 2 runs (3 to 12 atoms): 8 to 30 s each on 16 vCPUs (AMD EPYC, Intel Xeon).", "melt and quench of the film with PET-MAD, 16 runs (127 atoms): 792 to 2,170 s each on 4 vCPUs (AMD EPYC, Intel Xeon).", "relaxation of the sheet on the film with PET-MAD and D3, 16 runs (163 atoms): 271 to 661 s each on 4 vCPUs (AMD EPYC, Intel Xeon).", "r²SCAN+rVV10 relaxation of the stack in our DFT code, 16 runs (163 atoms): 82 to 175 s each on 16 vCPUs (AMD EPYC).", "melt, quench and vibrations of the glass with PET-MAD, on its energy's gradient, 6 runs (104 atoms): 3,443 to 3,626 s each on 4 vCPUs (AMD EPYC).", "r²SCAN relaxation of the glass in our DFT code, 6 runs (104 atoms): 178 to 545 s each on 16 vCPUs (AMD EPYC, Intel Xeon).", "levels of the glass in our DFT code, once with HSE06 and twice with dielectric-dependent PBE0, 6 runs (104 atoms): 314 to 826 s each on 16 vCPUs (AMD EPYC, Intel Xeon)."]}